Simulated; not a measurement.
{"formula": "CsK6O2", "space_group": "P-31m", "property": "band gap", "method": {"name": "HSE06, without phonons or spin–orbit coupling", "program": "dft", "known_error": "In our tests HSE06 left no gap in two magnets that are measured to have one of about 1 eV or more."}, "notes": ["The calculation keeps the crystal's symmetry, so it could miss a gap that needs orbitals or charges to order, or atoms to pair."], "caution": "The crystal's structure or ground state is in some doubt; see the notes after the results.", "values": {"band_gap_eV": 0.0}, "structure": {"cell": {"a": 7.047, "c": 11.538}, "sites": [["Cs", "1a", 0, 0, 0], ["K", "6k", 0.3914, 0, 0.3761], ["O", "2d", "1/3", "2/3", 0.5]], "relaxed_in": "r²SCAN+rVV10", "starting_structure": "a calculated one from the Alexandria database"}, "ground_state": {"method": "r²SCAN+rVV10", "program": "dft", "energy_above_hull_meV_per_atom": 42, "band_gap_eV": 0.0, "magnetic_order": "ferromagnetic", "kind_of_order_is_decided_in_this_method": false}, "notes_on_the_results": {"notes": ["Neither spin has a gap at the Fermi level in HSE06.", "The remaining notes are on the crystal's structure and ground state.", "The magnetic order is undecided, since no order with opposed spins was tried. DFT often gives a metal weak moments that the real one lacks, so this one's may not be real."]}, "run_times": {"this_property": ["HSE06 single point with band energies (9 atoms, 48 k-points, bands at 5 k-points, spin-polarised): 1.8 min on 16 vCPUs (Intel Xeon)."]}}